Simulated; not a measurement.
{"formula": "Na2NpCl6", "space_group": "P4_2/mnm", "property": "band gap", "method": {"name": "HSE06, without phonons or spin–orbit coupling", "program": "dft", "known_error": "We have no test on such magnets, and in our tests on four magnetic dioxides of actinides HSE06 missed the measured gap by 0.3 eV on average."}, "notes": ["The least direct gap is taken within one spin.", "HSE06's band edges were sought on its k-mesh, at points where the ground state's bands lie at or near their edges, and where its own levels pointed to a narrower gap. So a place that symmetry doesn't fix is usually taken from those bands, and is only rough.", "Spin–orbit coupling, which is left out, splits a partly filled f shell, and may change this gap markedly.", "Coordinates of k are in the reciprocal axes of the conventional cell.", "The remaining notes are on the crystal's structure and ground state.", "A partly filled 5f shell has several states in r²SCAN, and a calculation can end in one that is up to 0.1 eV per atom above the lowest, with another gap and another ranking of the magnetic orders.", "The ground state's moments on neptunium are the spins alone, without the orbital moments that spin–orbit coupling brings. The real moments on neptunium, and their order, may be quite different, or they may vanish.", "r²SCAN puts the filled 5f levels of neptunium too high and the empty ones too low, so the real gap may be much wider than r²SCAN's, as it was by 1.5 to 2 eV in our tests of three dioxides.", "r²SCAN+rVV10 can choose the wrong magnetic order, or give one to a crystal that really has none."], "caution": "The crystal's structure or ground state is in some doubt; see the notes after the results.", "structure": {"cell": {"a": 6.38, "c": 12.178}, "sites": [["Na", "4e", 0, 0, 0.3341], ["Np", "2a", 0, 0, 0], ["Cl", "4f", 0.2895, 0.2895, 0], ["Cl", "8j", 0.3041, 0.3041, 0.3421]], "relaxed_in": "r²SCAN+rVV10", "starting_structure": "a calculated one from the Alexandria database"}, "values": {"band_gap_eV": 3.61, "gap_type": "indirect, but nearly direct", "valence_top_at": "near k = (0.43, 0.43, 0.5)", "conduction_bottom_at": "R", "least_direct_gap_eV": 3.62, "least_direct_gap_at": "near k = (0.43, 0.43, 0.5)", "band_gap_with_spin_orbit_eV": null}, "ground_state": {"method": "r²SCAN+rVV10", "program": "dft", "energy_above_hull_meV_per_atom": 0, "band_gap_eV": 1.8, "band_gap_with_spin_orbit_eV": 1.66, "magnetic_order": "ferromagnetic", "kind_of_order_is_decided_in_this_method": false}, "notes_on_the_results": {"notes": ["Both edges belong to the majority spin.", "HSE06 with spin–orbit coupling isn't set up here for magnets. The change that the coupling makes in r²SCAN+rVV10 would leave a gap of 3.47 eV, but what it does to this partly filled shell there needn't hold in HSE06.", "The remaining notes are on the crystal's structure and ground state.", "The magnetic order is undecided, since the lowest states are too close to rank with confidence."]}, "run_times": {"this_property": ["HSE06 single point with band energies, 2 runs (18 atoms, 18 k-points, bands at 6 k-points, spin-polarised): 4.3 to 4.9 min each on 16 vCPUs (Intel Xeon).", "PBEsol+U single point, 2 runs (18 atoms, 8 k-points, spin-polarised): 12 to 28 s each on 4 vCPUs (AMD EPYC).", "PBEsol+U search for the lowest filling of the orbitals (18 atoms, 8 k-points, spin-polarised, light settings): 4.5 min on 4 vCPUs (Intel Xeon).", "Together these used 2.8 vCPU-hours."]}}